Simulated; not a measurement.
{"material": "amorphous SiO₂/largely crystalline HfO₂ with an oxide layer of 50% Sc and 50% Ta, at 10.9×10¹⁴ cations/cm²", "family": "thinner and thicker dipole layers between amorphous silica and largely crystalline hafnia", "design": {"dopant": "Ta", "codopant": "Sc", "share": 50, "cations": 12}, "added_cations_1e14_per_cm2": {"Sc": 5.44, "Ta": 5.44}, "method": "Learned potentials made this structure. NEP89 quenched the two films, and PET-MAD relaxed them, and then, with every mass set to 25 u, melted the middle of the stack at 5000 K, held it at 3200 K for 4.5 ps, cooled it to 1400 K in 9 ps and then to 100 K, and relaxed it. r²SCAN at 500 eV (PAW, Γ point, dipole correction) then relaxed it for up to 12 steps, towards 0.12 eV/Å. Atoms tagged 0 stayed where the potentials put them, and those tagged 2 moved as one body. The undoped stacks' and crystalline oxides' values were calculated beforehand in the DFT code, with the same PAW files. A threshold shift is the vacuum step of a blank, which is the same stack with a layer of HfO₂, less this stack's. The blank's layer has as many cations as this one. What HSE06 adds to the blank is taken from a blank with eight. No cell was tested for whether bonds still join the silica to the hafnia.", "check_against_measurements": "At this dose the method failed its check. With La, Al and Y, mean shifts from the blank were 0.37 V off, where predicting no shift gives 0.29, though the three came out in the measured order. From the stack with no layer, which wasn't the check's zero, they were 0.20 V off. The measured values were interpolated or scaled from other doses, and the other elements and quantities are unchecked at this one. Measured with Sc alone, in other stacks: −0.05 V for a whole film of its oxide, with fixed charge taken out (Adachi et al., ECS Transactions 11(4), 157, 2007). Measured with Ta alone, in other stacks: about +0.1 V from a cap of unknown dose (Sato et al., VLSI Symposium 2008).", "limits": "There is no silicon channel, gate metal or fixed charge, and the layer was put at the interface by hand. The potentials have no explicit long-range electrostatics. PET-MAD's energies favour large dipoles more than r²SCAN's do, so it probably exaggerates differences between layers. The slab's free faces can set its gap. The melt's height is fixed by an assumed volume for each oxide, which the added thickness mostly repeats.", "note": "This is one small glass. Its step scatters from glass to glass by 0.6 to 1.2 V, depending on the layer, so only the mean of many is a prediction. A state's shares are as the DFT code divides it among the atoms, and another division would give other shares.", "zero_of_the_shifts": "The blank only adds HfO₂ to HfO₂, which should shift nothing, yet its vacuum step lies 0.41 ± 0.05 V from that of the stack with no layer, for an unknown cause. So the zero of these shifts is unsure by about that much, and those from the blank were mostly more negative than the measured ones. This layer's mean shift is negative from the blank and positive from the stack with no layer, so the calculation doesn't show which way it moves a threshold.", "threshold_shift_of_all_cells_V": {"mean": -0.111, "standard_error": 0.075, "cells": 128, "mean_from_the_stack_with_no_layer": 0.299}, "r2SCAN": {"vacuum_step_hafnia_less_silica_eV": -1.607, "slab_gap_eV": 3.527, "highest_filled_state_shares": {"O": 0.95, "Si": 0.0, "Hf": 0.05, "Sc": 0.0, "Ta": 0.0}, "lowest_empty_state_shares": {"O": 0.33, "Si": 0.0, "Hf": 0.03, "Sc": 0.06, "Ta": 0.59}, "threshold_shift_V": -0.001, "largest_force_left_eV_per_angstrom": 0.11, "dopants": {"Sc": {"effective_coordination_number": 5.29, "oxygen_bond_angstrom": 2.089, "share_of_its_oxygens_on_Si": 0.18, "share_of_its_oxygens_on_Hf": 0.5}, "Ta": {"effective_coordination_number": 5.21, "oxygen_bond_angstrom": 1.953, "share_of_its_oxygens_on_Si": 0.22, "share_of_its_oxygens_on_Hf": 0.37}}, "Si_O_Si_bridges": 43, "oxygens_on_one_Si": 10, "O_O_bonds": 0}, "structure_from_the_learned_potentials": {"cell_angstrom": [10.5, 10.5, 31.0], "elements": "O Si O O O O Si O O O Si O O O Si O O Si O Si O Si O O O Si O Si Si O Si Si O O O O Si O O O O O Si O O O O O Si Si Si Si O O O O O O O O Si O O Si Si Si O O Si O Si O Hf O O O Hf Hf Hf O O O Hf Hf O O O Hf Hf O O Hf O O O O Hf O O Hf Hf Hf O O O O O O Hf O Hf O O O O O Hf O Hf Hf O Hf O Hf O O O O O O Hf O Hf O O O O O Hf Hf O O O O O Sc Ta O O Ta O O O O O O Ta Sc O O Ta O O O O O Ta Ta O Sc Sc O Sc O O O Sc O O O", "tags": "101011110110010110111010100010111101110000100001001010100100000101101100222222211122122112121111122112221122211121212121212121212211221212111211111111111111111111111111111111111111", "positions_angstrom": [[6.056, 9.976, 10.219], [9.276, 6.598, 8.954], [0.479, 0.023, 10.334], [2.996, 5.014, 5.237], [6.127, 1.995, 10.936], [9.172, 8.696, 11.431], [9.964, 5.2, 13.156], [10.161, 0.3, 12.809], [1.563, 6.036, 6.968], [8.704, 6.293, 10.398], [9.692, 10.238, 11.337], [9.256, 2.443, 7.521], [2.486, 1.594, 8.961], [6.779, 7.259, 11.775], [8.118, 1.306, 7.41], [8.376, 0.595, 11.026], [4.345, 6.086, 12.132], [5.619, 5.34, 8.508], [2.845, 0.968, 11.316], [1.648, 1.216, 10.295], [4.749, 7.711, 10.142], [3.418, 9.474, 7.491], [2.653, 4.806, 13.501], [8.483, 7.932, 8.436], [0.816, 1.921, 15.306], [4.455, 5.193, 5.94], [5.246, 6.572, 5.577], [1.819, 4.564, 6.304], [3.574, 0.334, 12.574], [4.248, 5.209, 7.598], [1.234, 2.544, 16.756], [0.924, 3.988, 10.503], [0.014, 4.737, 11.672], [8.979, 4.027, 13.723], [0.328, 7.123, 8.9], [4.104, 9.456, 11.89], [4.592, 9.292, 10.325], [2.335, 4.781, 10.725], [0.644, 3.569, 8.808], [4.739, 2.2, 7.654], [10.146, 8.079, 6.526], [4.772, 8.794, 6.915], [8.408, 7.267, 11.658], [6.522, 4.073, 7.989], [7.016, 1.912, 6.376], [3.622, 9.763, 9.094], [6.17, 6.789, 8.036], [4.806, 1.262, 13.085], [5.922, 2.996, 6.898], [5.887, 7.631, 6.662], [6.962, 0.808, 10.283], [8.675, 8.676, 7.01], [1.194, 4.162, 16.62], [8.685, 10.321, 7.059], [0.88, 2.458, 10.993], [0.257, 4.085, 6.201], [2.465, 3.141, 6.826], [9.056, 6.546, 12.934], [2.119, 8.528, 7.344], [7.323, 1.287, 8.825], [10.026, 3.853, 7.655], [3.101, 0.407, 6.758], [5.366, 3.873, 5.638], [5.445, 6.613, 11.092], [0.922, 7.451, 7.407], [5.389, 2.543, 12.243], [4.162, 3.45, 11.806], [9.201, 5.213, 8.055], [3.329, 4.803, 12.061], [5.689, 5.334, 10.107], [3.167, 1.871, 7.506], [7.318, 8.254, 6.172], [9.69, 2.361, 24.234], [8.335, 9.365, 25.694], [3.084, 5.861, 25.704], [8.335, 5.861, 25.695], [9.703, 5.86, 24.227], [7.033, 4.109, 25.333], [9.702, 9.362, 24.225], [9.474, 5.684, 21.982], [4.087, 9.419, 22.254], [4.693, 7.8, 20.491], [1.788, 7.611, 25.334], [7.04, 7.612, 25.325], [1.673, 6.023, 21.493], [8.276, 0.625, 23.744], [5.885, 2.363, 25.762], [8.101, 0.649, 21.618], [8.115, 7.594, 21.586], [3.026, 4.104, 23.753], [9.285, 3.834, 20.008], [1.78, 0.613, 25.341], [7.648, 9.748, 18.21], [8.127, 2.164, 18.042], [6.939, 5.86, 21.75], [4.02, 4.579, 16.127], [5.978, 9.369, 19.737], [0.632, 2.361, 25.763], [5.555, 4.109, 23.949], [5.41, 2.301, 20.396], [2.742, 4.14, 21.552], [4.45, 5.862, 24.231], [0.307, 4.109, 23.951], [5.895, 5.866, 25.754], [6.226, 4.463, 17.561], [9.436, 2.322, 22.057], [3.039, 7.614, 23.749], [5.554, 0.615, 23.949], [4.438, 2.363, 24.24], [1.705, 2.314, 21.734], [2.867, 0.549, 21.703], [4.166, 5.862, 22.05], [5.896, 9.36, 25.755], [6.874, 2.385, 21.906], [5.565, 7.613, 23.937], [6.79, 4.064, 19.909], [7.033, 0.614, 25.332], [4.253, 4.121, 20.209], [4.45, 9.363, 24.233], [3.262, 0.46, 18.384], [3.076, 2.364, 25.722], [3.022, 7.728, 21.621], [8.277, 4.102, 23.745], [8.035, 4.01, 21.669], [0.643, 5.865, 25.758], [6.765, 0.752, 20.082], [3.084, 9.364, 25.705], [4.186, 2.305, 22.055], [0.306, 0.616, 23.95], [3.025, 0.625, 23.754], [5.402, 5.89, 20.35], [2.103, 7.946, 19.565], [1.782, 4.108, 25.34], [8.327, 2.363, 25.713], [1.652, 9.316, 21.796], [0.317, 7.612, 23.94], [4.494, 9.264, 18.237], [8.29, 7.614, 23.74], [0.286, 9.371, 20.344], [0.056, 5.606, 20.272], [2.263, 9.49, 17.25], [0.642, 9.359, 25.756], [4.4, 6.375, 18.405], [6.732, 7.213, 17.115], [9.717, 7.578, 20.188], [8.391, 7.73, 18.122], [9.126, 0.457, 17.868], [2.479, 0.266, 13.76], [1.356, 4.08, 19.952], [7.301, 3.931, 14.669], [1.552, 6.874, 16.982], [0.382, 5.607, 14.454], [3.914, 7.194, 16.032], [9.529, 0.591, 20.002], [0.81, 8.978, 14.662], [9.732, 0.056, 16.126], [5.394, 6.095, 16.576], [0.443, 8.633, 16.54], [6.43, 2.573, 15.582], [4.865, 1.877, 18.405], [0.681, 0.265, 14.354], [9.248, 5.628, 18.41], [9.413, 7.411, 16.447], [6.445, 3.424, 13.06], [7.05, 7.471, 19.743], [4.276, 0.413, 20.236], [8.009, 4.022, 18.251], [3.08, 7.783, 17.876], [9.479, 9.412, 22.016], [10.128, 5.574, 16.389], [0.334, 2.315, 20.262], [2.766, 1.978, 17.034], [2.424, 5.464, 15.308], [10.205, 9.332, 18.336], [6.378, 5.514, 14.963], [1.735, 0.499, 19.793], [4.846, 2.922, 16.752], [8.549, 4.252, 16.356], [0.252, 1.934, 17.946], [6.998, 9.285, 21.588]]}, "structure_after_r2SCAN": {"cell_angstrom": [10.5, 10.5, 31.0], "elements": "O Si O O O O Si O O O Si O O O Si O O Si O Si O Si O O O Si O Si Si O Si Si O O O O Si O O O O O Si O O O O O Si Si Si Si O O O O O O O O Si O O Si Si Si O O Si O Si O Hf O O O Hf Hf Hf O O O Hf Hf O O O Hf Hf O O Hf O O O O Hf O O Hf Hf Hf O O O O O O Hf O Hf O O O O O Hf O Hf Hf O Hf O Hf O O O O O O Hf O Hf O O O O O Hf Hf O O O O O Sc Ta O O Ta O O O O O O Ta Sc O O Ta O O O O O Ta Ta O Sc Sc O Sc O O O Sc O O O", "tags": "101011110110010110111010100010111101110000100001001010100100000101101100222222211122122112121111122112221122211121212121212121212211221212111211111111111111111111111111111111111111", "positions_angstrom": [[6.194, 9.585, 9.816], [9.276, 6.598, 8.954], [0.422, -0.15, 10.177], [2.996, 5.014, 5.237], [5.902, 1.337, 10.935], [9.217, 8.433, 11.446], [9.963, 4.895, 13.069], [10.223, -0.017, 12.7], [1.563, 6.036, 6.968], [8.653, 6.176, 10.348], [9.701, 9.973, 11.231], [9.256, 2.443, 7.521], [2.486, 1.594, 8.961], [6.745, 7.123, 11.803], [8.118, 1.306, 7.41], [8.35, 0.28, 10.933], [4.319, 5.871, 12.15], [5.619, 5.34, 8.508], [2.646, 0.689, 11.352], [1.591, 1.06, 10.226], [4.611, 7.552, 10.179], [3.418, 9.474, 7.491], [2.769, 4.239, 13.385], [8.483, 7.932, 8.436], [0.836, 1.261, 15.226], [4.455, 5.193, 5.94], [5.246, 6.572, 5.577], [1.819, 4.564, 6.304], [3.526, 0.115, 12.539], [4.248, 5.209, 7.598], [1.282, 1.813, 16.687], [0.933, 3.836, 10.451], [-0.0, 4.602, 11.556], [9.054, 3.641, 13.584], [0.328, 7.123, 8.9], [4.379, 9.467, 11.78], [4.671, 9.154, 10.202], [2.364, 4.577, 10.683], [0.644, 3.569, 8.808], [4.739, 2.2, 7.654], [10.146, 8.079, 6.526], [4.772, 8.794, 6.915], [8.382, 7.042, 11.68], [6.522, 4.073, 7.989], [7.016, 1.912, 6.376], [3.622, 9.763, 9.094], [6.17, 6.789, 8.036], [4.532, 1.233, 13.151], [5.922, 2.996, 6.898], [5.887, 7.631, 6.662], [6.966, 0.472, 10.137], [8.675, 8.676, 7.01], [1.253, 3.433, 16.538], [8.685, 10.321, 7.059], [0.814, 2.298, 10.912], [0.257, 4.085, 6.201], [2.465, 3.141, 6.826], [9.007, 6.227, 12.923], [2.119, 8.528, 7.344], [7.323, 1.287, 8.825], [10.026, 3.853, 7.655], [3.101, 0.407, 6.758], [5.366, 3.873, 5.638], [5.392, 6.493, 11.123], [0.922, 7.451, 7.407], [5.346, 2.227, 12.132], [4.348, 3.288, 11.504], [9.201, 5.213, 8.055], [3.407, 4.517, 11.956], [5.707, 5.275, 10.097], [3.167, 1.871, 7.506], [7.318, 8.254, 6.172], [9.759, 1.474, 24.063], [8.404, 8.478, 25.524], [3.153, 4.974, 25.534], [8.404, 4.974, 25.525], [9.772, 4.973, 24.057], [7.102, 3.222, 25.163], [9.772, 8.476, 24.055], [9.552, 4.816, 21.816], [4.168, 8.556, 22.07], [4.762, 6.92, 20.346], [1.857, 6.724, 25.164], [7.109, 6.725, 25.155], [1.749, 5.164, 21.329], [8.345, -0.262, 23.573], [5.954, 1.476, 25.592], [8.164, -0.228, 21.456], [8.188, 6.723, 21.422], [3.096, 3.217, 23.582], [9.349, 2.988, 19.836], [1.849, -0.274, 25.171], [7.713, 8.918, 18.043], [8.166, 1.331, 17.907], [7.005, 4.988, 21.593], [4.094, 3.784, 15.983], [6.028, 8.487, 19.594], [0.702, 1.474, 25.593], [5.624, 3.222, 23.779], [5.487, 1.434, 20.211], [2.817, 3.267, 21.387], [4.52, 4.975, 24.061], [0.376, 3.222, 23.78], [5.964, 4.98, 25.583], [6.293, 3.663, 17.422], [9.509, 1.448, 21.887], [3.108, 6.727, 23.579], [5.623, -0.272, 23.779], [4.507, 1.476, 24.07], [1.781, 1.44, 21.577], [2.938, -0.318, 21.533], [4.233, 4.972, 21.883], [5.965, 8.473, 25.585], [6.949, 1.518, 21.727], [5.634, 6.726, 23.767], [6.855, 3.213, 19.752], [7.102, -0.273, 25.162], [4.315, 3.246, 20.032], [4.519, 8.476, 24.063], [3.324, -0.348, 18.212], [3.145, 1.477, 25.552], [3.084, 6.859, 21.459], [8.346, 3.216, 23.575], [8.103, 3.143, 21.504], [0.712, 4.978, 25.588], [6.82, -0.138, 19.934], [3.153, 8.478, 25.535], [4.267, 1.431, 21.885], [0.376, -0.271, 23.78], [3.094, -0.262, 23.584], [5.467, 5.013, 20.19], [2.142, 7.104, 19.419], [1.851, 3.222, 25.17], [8.396, 1.476, 25.542], [1.716, 8.45, 21.635], [0.386, 6.725, 23.77], [4.537, 8.418, 18.102], [8.359, 6.727, 23.57], [0.365, 8.507, 20.168], [0.134, 4.755, 20.109], [2.321, 8.693, 17.075], [0.712, 8.472, 25.586], [4.416, 5.546, 18.269], [6.766, 6.432, 17.028], [9.785, 6.724, 20.012], [8.476, 6.92, 17.987], [9.178, -0.366, 17.74], [2.524, -0.338, 13.713], [1.42, 3.215, 19.816], [7.397, 3.286, 14.509], [1.579, 6.11, 16.832], [0.464, 5.132, 14.342], [3.957, 6.394, 15.911], [9.587, -0.277, 19.842], [0.777, 8.333, 14.428], [9.791, -0.67, 15.983], [5.447, 5.301, 16.486], [0.484, 7.855, 16.299], [6.524, 1.867, 15.342], [4.972, 1.018, 18.198], [0.693, -0.356, 14.238], [9.311, 4.807, 18.257], [9.446, 6.629, 16.297], [6.588, 2.94, 12.84], [7.122, 6.616, 19.601], [4.331, -0.414, 20.052], [8.086, 3.192, 18.102], [3.114, 6.984, 17.723], [9.549, 8.537, 21.847], [10.179, 4.793, 16.233], [0.394, 1.454, 20.12], [2.797, 1.218, 16.945], [2.506, 4.755, 15.22], [10.275, 8.499, 18.146], [6.453, 4.827, 14.86], [1.798, -0.359, 19.627], [4.948, 2.118, 16.552], [8.626, 3.44, 16.221], [0.296, 1.167, 17.85], [7.068, 8.409, 21.436]]}, "run_times": ["melt and quench of 2 cells with the learned potential PET-MAD, 64 runs (180 atoms): 2,666 to 7,675 s each on 4 vCPUs (AMD EPYC, Intel Xeon).", "r²SCAN relaxation, 128 runs (180 atoms): 144 to 955 s each on 16 vCPUs (AMD EPYC, Intel Xeon).", "HSE06 single point, 4 runs (180 atoms): 532 to 933 s each on 16 vCPUs (AMD EPYC)."]}